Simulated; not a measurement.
{"formula": "Fr2Ga2SeS3", "space_group": "P1", "property": "refractive index and optical absorption", "method": {"name": "r²SCAN+rVV10 by independent particles, moved to HSE06's gap, without excitons, local fields, phonons or spin–orbit coupling", "program": "dft", "known_error": "In our tests on 54 crystals with direct gaps over 1.2 eV, it missed the refractive index measured below the gap by 3% on average, while Abbe numbers were about a quarter too high, and absorption near the edge was often only half the measured."}, "notes": ["The onsets share the error of HSE06's gap. In our tests on 150 semiconductors to which it gave 1 to 4 eV, HSE06 missed the measured gap by 0.3 eV on average, and was up to about 1 eV too narrow in ionic ones.", "The remaining notes are on the crystal's structure and ground state.", "Nearly all the compounds of Fr from which the hull is built are copies of like elements' compounds, so a missing competing phase is likelier than usual.", "The gap in r²SCAN+rVV10 is typically 20 to 30% too narrow, by our tests."], "structure": {"cell": {"a": 5.988, "b": 7.271, "c": 7.31, "alpha": 118.28, "beta": 103.82, "gamma": 99.77}, "sites": [["Fr", "1a", 0, 0, 0], ["Fr", "1a", 0.4773, 0.3109, 0.7299], ["Ga", "1a", -0.0005, 0.658, 0.3702], ["Ga", "1a", 0.4946, 0.662, 0.3647], ["Se", "1a", 0.6642, 0.3684, 0.3019], ["S", "1a", 0.1416, 0.5677, 0.085], ["S", "1a", 0.3535, 0.7585, 0.6512], ["S", "1a", 0.8243, 0.9268, 0.4301]], "relaxed_in": "r²SCAN+rVV10", "starting_structure": "a guess, made by putting other elements into another crystal's structure, with its cell estimated from like compounds, by learned potentials and a fit to DFT's volumes"}, "values": {"refractive_index_at_long_wavelengths": 2.05, "electronic_permittivity": 4.18, "refractive_index_at_589_nm": 2.11, "refractive_index_at_589_nm_by_polarisation": {"nearly perpendicular to the ab plane": 2.06, "at 10° from b": 2.09, "along a": 2.19}, "birefringence_at_long_wavelengths": 0.123, "birefringence_at_589_nm": 0.137, "abbe_number": 21, "onset_of_direct_absorption_at_1_per_μm_eV": 4.07, "onset_above_band_gap_eV": 0.21, "onset_of_direct_absorption_at_10_per_μm_eV": 4.58, "direct_absorption_at_589_nm_per_μm": 0, "efficiency_of_an_ideal_solar_cell_0.5_μm_thick_by_direct_absorption_percent": 0.0}, "ground_state": {"method": "r²SCAN+rVV10", "program": "dft", "energy_above_hull_meV_per_atom": 1, "magnetic_order": "none"}, "notes_on_the_results": {"notes": ["Every transition is moved up by 0.55 eV, which makes the least direct gap 3.87 eV, as in HSE06. That is also its band gap, to within 0.02 eV.", "The transition across r²SCAN+rVV10's least direct gap, at Γ, is weak: its Kane energy 2|p|²/m is 0.41 eV, as a mean over polarisations. The first transition at that point whose mean Kane energy is 1 eV or more lies 0.13 eV higher.", "Some polarisation reaches 1 per μm at 4.02 eV, and at 4.31 eV all of them do, a spread of 0.29 eV. The first polarisation lies at 7° from b and the last at 11° from a, 85° apart.", "Up to 11 eV, the mean ε₂, smoothed by 0.1 eV, has a peak of 7.8 at 6.8 eV.", "Spin–orbit coupling, which is left out, narrows the band gap by 0.06 eV, but hardly changes the least direct one."]}, "run_times": {"this_property": ["HSE06 single point with band energies (8 atoms, 36 k-points, bands at 11 k-points): 71 s on 16 vCPUs (Intel Xeon).", "r²SCAN+rVV10 single point with independent-particle optics, 2 runs (8 atoms, 80 k-points): 1.9 min (1 k-point for the optics, 19 empty bands) and 22 min (45 empty bands, k·p interpolation between the k-points) on 4 vCPUs (Intel Xeon).", "Together these used 1.9 vCPU-hours."]}}